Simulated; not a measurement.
{"formula": "Y6Mg23Co", "space_group": "Fm-3m", "property": "electric field gradients and quadrupole couplings", "method": {"name": "r²SCAN", "program": "dft", "known_error": "In our tests on 74 crystals, none a known magnet or with a U, 83 quadrupole couplings lay typically 10% from the measured ones, but small ones can be far off, and in four salts with nearly degenerate d orbitals Fe's Mössbauer splittings were mostly 1.6 to 3 times too large."}, "notes": ["The gradients are for atoms at rest. Vzz is the tensor's principal value of largest size. A coupling is the size of eQVzz/h, for the isotope's tabulated quadrupole moment Q (Stone, IAEA, INDC(NDS)-0833, 2021). A site's number counts its element's sites in the structure's order.", "The gradients are those of the magnetic state, whose order, uneven filling of the orbitals or slight distortion can give a site a gradient or an asymmetry that the structure's symmetry forbids. Where it makes a site's atoms differ, the largest is given. An NQR line leaves out the hyperfine field of that order, which would split it.", "The remaining notes are on the crystal's structure and ground state.", "r²SCAN can give a metal moments that are too large, or that the real one lacks, and can choose the wrong order."], "caution": "Some of these results are doubtful; see the notes after them.", "structure": {"cell": {"a": 14.284}, "sites": [["Y", "24e", 0.31, 0, 0], ["Mg", "4a", 0, 0, 0], ["Mg", "24d", 0, 0.25, 0.25], ["Mg", "32f", 0.1204, 0.1204, 0.1204], ["Mg", "32f", 0.3301, 0.3301, 0.3301], ["Co", "4b", 0.5, 0.5, 0.5]], "relaxed_in": "r²SCAN", "starting_structure": "a guess, made by putting other elements into another crystal's structure, and relaxing or resizing it with learned potentials"}, "values": {"sites": {"Y": {"Vzz_1e21_V_per_m2": -0.71, "asymmetry": 0.0}, "Mg1": {"Vzz_1e21_V_per_m2": 0.0}, "Mg2": {"Vzz_1e21_V_per_m2": -0.55, "asymmetry": 0.45, "Vzz_axis": "along ⟨110⟩", "isotope": "25Mg", "quadrupole_coupling_size_MHz": 2.64, "highest_NQR_line_MHz": 0.765}, "Mg3": {"Vzz_1e21_V_per_m2": -0.12, "asymmetry": 0.0, "Vzz_axis": "along ⟨111⟩ (towards a neighbouring Mg)", "isotope": "25Mg", "quadrupole_coupling_size_MHz": 0.569, "highest_NQR_line_MHz": 0.171}, "Mg4": {"Vzz_1e21_V_per_m2": 0.22, "asymmetry": 0.0, "Vzz_axis": "along ⟨111⟩", "isotope": "25Mg", "quadrupole_coupling_size_MHz": 1.08, "highest_NQR_line_MHz": 0.323}, "Co": {"Vzz_1e21_V_per_m2": 0.0}}}, "ground_state": {"method": "r²SCAN", "program": "dft", "energy_above_hull_meV_per_atom": 0, "magnetic_order": "ferrimagnetic"}, "notes_on_the_results": {"notes": ["At Mg4, a coarser mesh of k-points changes the gradient by 16%.", "At Y, a coarser mesh of k-points may change the gradient by up to a quarter, or by 0.04 × 10²¹ V/m² where it is small."]}, "run_times": {"this_property": ["r²SCAN single point with electric field gradients, 2 runs (30 atoms, spin-polarised): 38 s (4×4×4 k-mesh) and 79 s (5×5×5 k-mesh) on 16 vCPUs."]}}